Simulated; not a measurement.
{"formula": "NbI5", "space_group": "P-1", "property": "relaxed structure and ground state", "method": {"name": "HSEsol", "program": "dft", "in_general": "The crystal is relaxed with density functional theory in a plane-wave PAW code, using HSEsol, a hybrid of PBEsol with a quarter of exact exchange at short range, with spin. DFT starts from a learned potential's guess (PET-MAD or PET-OMat) where that lies near the starting structure, and from the starting structure too where the guess goes far. A few collinear magnetic orders are tried wherever a moment survives, and the relaxation keeps the starting symmetry unless such an order lowers it. All this is at 0 K, for perfectly ordered crystals, without zero-point energy, spin–orbit coupling, a Hubbard U or long-range dispersion forces. Here r²SCAN relaxes each crystal first and searches its magnetic orders. HSEsol then relaxes it again on a coarser k-mesh, and its energy is corrected to the usual mesh by the change that r²SCAN shows between the two. In HSE06, where we tested it, that leaves an error of about 2 meV per atom in an insulator, and up to 20 in a metal. Where both functionals give a crystal no moments and a gap of over 0.15 eV, and r²SCAN shows that the coarser mesh displaces its structure, that is corrected in the same way.", "caveats": ["Spin–orbit coupling, which is left out, may narrow this gap. In our tests on 207 iodides, pooled over methods from PBE and r²SCAN to hybrids and G₀W₀, it took 0.2 eV off the gap in the median, and up to 0.5.", "HSEsol keeps HSE06's screening length, which HSE06's authors chose partly by its agreement with 13 solids' measured band gaps, and this crystal may have been among them."]}, "values": {"volume_Å3_per_atom": 38.61, "density_g_per_cm3": 5.21, "formation_energy_eV_per_atom": -0.502, "band_gap_eV": 1.38, "least_direct_gap_eV": 1.5, "magnetic_order": "none"}, "structure": {"cell": {"a": 7.083, "b": 7.622, "c": 10.302, "alpha": 109.09, "beta": 91.18, "gamma": 116.03}, "sites": [["Nb", "2i", 0.105, 0.2225, 0.2246], ["I", "2i", 0.0796, 0.8196, 0.5619], ["I", "2i", 0.1246, 0.614, 0.8496], ["I", "2i", 0.2387, 0.1842, 0.9557], ["I", "2i", 0.311, 0.0069, 0.2516], ["I", "2i", 0.4536, 0.586, 0.3325]], "relaxed_in": "HSEsol", "starting_structure": "a measured one from the Crystallography Open Database", "before_relaxation": {"space_group": "P-1", "cell": {"a": 6.977, "b": 7.591, "c": 10.322, "alpha": 109.07, "beta": 90.93, "gamma": 116.17}, "sites": [["Nb", "2i", 0.1066, 0.2243, 0.2242], ["I", "2i", 0.0781, 0.8134, 0.5585], ["I", "2i", 0.1271, 0.6116, 0.8508], ["I", "2i", 0.2483, 0.1893, 0.9545], ["I", "2i", 0.3154, 0.0051, 0.2512], ["I", "2i", 0.4618, 0.5921, 0.3364]]}}, "measured": ["Measured at an unlisted temperature: a = 6.977 Å, b = 7.591 Å, c = 10.322 Å, α = 109.07°, β = 90.93° and γ = 116.17° (Zeitschrift für Naturforschung B 35, 12, 1980; COD 7221145). The relaxed volume is 1.8% larger. In the measured cell, the relaxed fractional coordinates put every atom within 0.07 Å of its measured place."], "notes_on_the_results": {"notes": ["Relaxed NbI₅: space group P-1, 12 atoms in the primitive cell, 38.61 Å³ per atom, 5.21 g/cm³", "Neighbours: Nb has 6 I at 2.62 to 2.91 Å [NbI₆ octahedron, uneven bonds, angles 79 to 104°]. I1 has 1 Nb at 2.62 Å. I2 has 1 Nb at 2.67 Å. I3 has 2 Nb at 2.90 and 2.91 Å (101° apart). I4 has 1 Nb at 2.70 Å. I5 has 1 Nb at 2.62 Å.", "The strongest bonds, judged by their lengths, form separate Nb₂I₁₀ groups, and the shortest contact between those is I–I at 3.93 Å.", "Formation energy: −0.502 eV per atom, from bcc Nb (space group Im-3m) and solid I₂ (space group Cmce).", "Magnetism: no moments.", "r²SCAN had relaxed the crystal to 41.84 Å³ per atom.", "Band gap (HSEsol): 1.38 eV, indirect, from Γ to a point near k = (0.33, 0.14, −0.34). The least direct gap is 1.50 eV, at Γ. Spin–orbit coupling, which is left out, may narrow this gap. In our tests on 207 iodides, pooled over methods from PBE and r²SCAN to hybrids and G₀W₀, it took 0.2 eV off the gap in the median, and up to 0.5. On this structure r²SCAN's gap is 0.96 eV, from a point near k = (0.12, −0.09, 0) to a point near k = (0.33, 0.14, −0.34), and its least direct gap is 1.08 eV. Here k is in the reciprocal axes of the conventional cell."]}, "run_times": {"this_calculation": ["r²SCAN single point, 2 runs (12 atoms): 7 s (12 k-points) and 30 s (24 k-points, spin-polarised) on 4 vCPUs (AMD EPYC).", "r²SCAN single point (12 atoms, 96 k-points): 11 s on 16 vCPUs (AMD EPYC).", "r²SCAN relaxation, 2 runs (12 atoms): 16 s (90 k-points, 2 steps) and 23 s (24 k-points, 7 steps) on 16 vCPUs (Intel Xeon).", "HSEsol relaxation (12 atoms, 12 k-points, 8 steps): 28 min on 16 vCPUs (AMD EPYC).", "r²SCAN single point with band energies, 4 runs (12 atoms, 60 k-points): from 13 s (bands at 15 k-points) to 28 s (bands at 190 k-points) on 16 vCPUs (Intel Xeon), summing to 79 s.", "HSEsol single point with band energies (12 atoms, 40 k-points, bands at 8 k-points): 3.1 min on 32 vCPUs (AMD EPYC).", "HSEsol single point (12 atoms, 40 k-points): 1.8 min on 32 vCPUs (AMD EPYC).", "Together these used 11 vCPU-hours."]}}